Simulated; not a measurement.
{"formula": "AgGaTe2", "space_group": "I-42d", "property": "relaxed structure and ground state", "method": {"name": "rev-vdW-DF2", "program": "VASP 6.6.1", "in_general": "The crystal is relaxed with density functional theory in VASP, a plane-wave PAW code, using rev-vdW-DF2, a nonlocal van der Waals functional, with spin. DFT starts from a learned potential's guess (PET-MAD or PET-OMat) where that lies near the starting structure, and from the starting structure too where the guess goes far. A few collinear magnetic orders are tried wherever a moment survives, and the relaxation keeps the starting symmetry unless such an order lowers it. All this is at 0 K, for perfectly ordered crystals, without zero-point energy, spin–orbit coupling or a Hubbard U. VASP gives the energies, forces and stresses, and our own optimiser moves the atoms and the cell, with the stress corrected for the finite cutoff.", "caveats": ["Spin–orbit coupling, which is left out, may narrow or close this gap. In our tests on 257 tellurides, pooled over methods from PBE and r²SCAN to hybrids and G₀W₀, it took 0.2 eV off the gap in the median, and up to 0.6."]}, "values": {"volume_Å3_per_atom": 30.93, "density_g_per_cm3": 5.81, "formation_energy_eV_per_atom": -0.218, "band_gap_eV": 0.13, "least_direct_gap_eV": 0.13, "magnetic_order": "none"}, "structure": {"cell": {"a": 6.37, "c": 12.196}, "sites": [["Ag", "4a", 0, 0, 0], ["Ga", "4b", 0, 0, 0.5], ["Te", "8d", 0.2648, 0.25, 0.125]], "relaxed_in": "rev-vdW-DF2", "starting_structure": "a measured one from the Crystallography Open Database", "before_relaxation": {"space_group": "I-42d", "cell": {"a": 6.288, "c": 11.94}, "sites": [["Ag", "4a", 0, 0, 0], ["Ga", "4b", 0, 0, 0.5], ["Te", "8d", 0.26, 0.25, 0.125]]}}, "measured": ["Measured at an unlisted temperature: a = 6.288 Å and c = 11.940 Å (Hahn et al., Zeitschrift für anorganische und allgemeine Chemie, 1953; COD 1509354). The relaxed volume is 4.8% larger. In the measured cell, the relaxed fractional coordinates put every atom within 0.03 Å of its measured place."], "notes_on_the_results": {"notes": ["Relaxed AgGaTe₂: space group I-42d, 8 atoms in the primitive cell, 30.93 Å³ per atom, 5.81 g/cm³", "Neighbours: Ag has 4 Te at 2.78 Å [AgTe₄ tetrahedron]. Ga has 4 Te at 2.67 Å [GaTe₄ tetrahedron]. Te has 2 Ga at 2.67 Å and 2 Ag at 2.78 Å.", "Formation energy: −0.218 eV per atom, from fcc Ag (space group Fm-3m), α-Ga (space group Cmce) and trigonal Te (space group P3_121).", "Magnetism: no moments survive from a start with parallel spins.", "Band gap (rev-vdW-DF2): 0.13 eV, direct, at Γ. Spin–orbit coupling, which is left out, may narrow or close this gap. In our tests on 257 tellurides, pooled over methods from PBE and r²SCAN to hybrids and G₀W₀, it took 0.2 eV off the gap in the median, and up to 0.6."]}, "run_times": {"this_calculation": ["VASP, rev-vdW-DF2 single point, 3 runs (8 atoms): from 37 s (16 k-points, spin-polarised, light settings) to 65 s (128 k-points) on 16 vCPUs (Intel Xeon), summing to 2.4 min.", "The learned potential PET-OMat, finite-difference Hessian to precondition DFT's relaxation (8 atoms): 8 s on 4 vCPUs (Intel Xeon).", "VASP, rev-vdW-DF2 relaxation (8 atoms, 36 k-points, 3 steps): 1.8 min on 16 vCPUs (Intel Xeon).", "VASP, rev-vdW-DF2 single point with band energies (8 atoms, 75 k-points, bands at 67 k-points): 2.1 min on 16 vCPUs (Intel Xeon).", "Together these used 1.7 vCPU-hours."]}}